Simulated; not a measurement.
{"formula": "AsP3", "space_group": "Pm", "property": "refractive index and optical absorption", "method": {"name": "r²SCAN+rVV10 by independent particles, moved to HSE06's gap, without excitons, local fields, phonons or spin–orbit coupling", "program": "dft", "known_error": "In our tests on 54 crystals with direct gaps over 1.2 eV, it missed the refractive index measured below the gap by 3% on average, while Abbe numbers were about a quarter too high, and absorption near the edge was often only half the measured."}, "notes": ["Coordinates of k are in the reciprocal axes of the conventional cell."], "caution": "Some of these results are doubtful; see the notes after them.", "values": {"refractive_index_at_long_wavelengths": 3.98, "electronic_permittivity": 15.9, "refractive_index_at_589_nm": 3.74, "refractive_index_at_589_nm_by_polarisation": {"at 21° from c": 3.39, "at 35° from a": 3.85, "along b": 4.02}, "birefringence_at_long_wavelengths": 1.483, "birefringence_at_589_nm": 0.633, "abbe_number": null, "onset_of_direct_absorption_at_1_per_μm_eV": 0.51, "onset_above_band_gap_eV": 0.11, "onset_of_direct_absorption_at_10_per_μm_eV": 2.01, "direct_absorption_at_589_nm_per_μm": 10, "efficiency_of_an_ideal_solar_cell_0.5_μm_thick_by_direct_absorption_percent": 9.5}, "structure": {"cell": {"a": 4.544, "b": 3.38, "c": 5.698, "beta": 104.7}, "sites": [["As", "1a", 0, 0, 0], ["P", "1a", 0.0514, 0, 0.5908], ["P", "1b", 0.3761, 0.5, 0.5952], ["P", "1b", 0.6432, 0.5, 0.9822]], "relaxed_in": "r²SCAN+rVV10", "starting_structure": "a calculated one from the Alexandria database"}, "ground_state": {"method": "r²SCAN+rVV10", "program": "dft", "energy_above_hull_meV_per_atom": 40, "magnetic_order": "none"}, "notes_on_the_results": {"notes": ["Every transition is moved up by 0.31 eV, which makes the least direct gap 0.51 eV, as in HSE06. The band gap in HSE06 is 0.40 eV, and without phonons nothing is absorbed between the two.", "The transition across r²SCAN+rVV10's least direct gap, at the zone-boundary point k = (0, 0, 0.5), is allowed: its Kane energy 2|p|²/m is 2.75 eV, as a mean over polarisations.", "Some polarisation reaches 1 per μm at 0.51 eV, and at 2.10 eV all of them do, a spread of 1.59 eV. The first polarisation lies at 35° from a and the last along b, 90° apart.", "Up to 8 eV, the mean ε₂, smoothed by 0.1 eV, has peaks of 8.1 at 0.6 eV and 19 at 5.1 eV.", "Light of 589 nm lies above the direct gap, so the index there is the real part of a complex one, which we haven't tested and which can change fast with the wavelength. The mean index rises by 0.3317 from 656 to 486 nm, for an Abbe number of 8.3, which doesn't count, since the crystal absorbs at or near those wavelengths.", "Sunlight (AM1.5G) offers 67.0 mA/cm² above the band gap of 0.40 eV, of which a film 500 nm thick on a mirror, with no reflection at its front, absorbs 66.3 by direct transitions. With only the radiative loss of a perfect absorber with that gap, a film's efficiency would be 9.5%. That is as uncertain as the absorption near the edge.", "The shift exceeds the gap that it corrects, so the strength of the absorption near the edge is uncertain. Local fields would lower the index and the absorption most for light polarised perpendicular to its layers. In our tests on four layered semiconductors, that index less the one within the layers was 0.2 to 0.6 too high, so a large birefringence may be half the real one, and a small one many times too small or of the wrong sign.", "The onsets share the error of HSE06's gap. In our tests on 27 semiconductors to which it gave under 1 eV, HSE06 missed the measured gap by 0.2 eV on average.", "The remaining notes are on the crystal's structure and ground state.", "In r²SCAN+rVV10, a gap as narrow as this crystal's is often half the real one, or less."]}, "run_times": {"this_property": ["HSE06 single point with band energies, 2 runs (4 atoms, 180 k-points): 8 s (bands at 4 k-points) and 9 s (bands at 5 k-points) on 16 vCPUs (AMD EPYC).", "r²SCAN+rVV10 single point with independent-particle optics (4 atoms, 384 k-points, 96-point k-mesh for the optics, 32 bands, k·p interpolation between the k-points): 23 s on 4 vCPUs (Intel Xeon).", "r²SCAN+rVV10 single point with independent-particle optics (4 atoms, 384 k-points, 1 k-point for the optics, 6 empty bands): 22 s on 4 vCPUs (Intel Xeon).", "Together these used 7.5 vCPU-minutes."]}}